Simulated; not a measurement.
{"property": "migration barrier of a dopant or an impurity", "host": "GaP", "host_structure": "zinc-blende", "guest": "Ge", "defect": "interstitial Ge", "charge": 0, "unpaired_electrons": 0, "choice_of_charge": "A rough first look in r²SCAN tried the charges +4, +2 and 0. This one was taken as the lowest of those over part of the gap. It needn't be the stable one at a given Fermi level.", "definition": "The highest point of the lowest path that was found on which the guest can travel without end in at least one direction, counted from the defect's lowest form (a form is a relaxed local minimum), at a fixed charge and spin. As for diffusion in equilibrium, the path needn't pass through that form, though a guest that starts there has to get out of it first. The guest may take a host atom's site while that atom stays beside it (within 3.3 Å for the lowest form, unless the path has a lower one, and about 4.7 Å on the way, or 0.3 Å more in the larger cell). It leaves out the energy to form the defect, and any trapping at others.", "method": "Plane-wave PAW DFT in our DFT code, on the host's r²SCAN lattice, with the supercell fixed and all atoms free. Forms were relaxed from many starts and joined by climbing-image elastic bands, in r²SCAN at 420 eV, in 64 sites with 2×2×2 k-points. The search then went on from its low forms and hops in 216 sites with one mean-value k-point. In all it took 151 relaxations and 132 bands in r²SCAN. r²SCAN's barrier is from single points on the deciding structures, at 520 eV with 2×2×2 k-points. HSE06's adds to each of those the change from r²SCAN to HSE06 in the 64-site cell, where both relaxed the forms and the bands. HSE06 had no search of its own. The barrier has no spin polarisation. Single points at 420 eV, with the searches' k-points, then tested the lowest form and the highest saddle against r²SCAN's triplet and, if that lay under 2.5 eV above, against a start with opposite spins. Warnings about magnetism can come from those. There is no zero-point, thermal, spin–orbit or added dispersion term.", "known_errors": "Against measured barriers of interstitials, r²SCAN missed 13 in covalent semiconductors, mostly silicon, by 0.11 eV on average (at worst 0.75 too low); 5 of H, Li and He in TiO₂, SnO₂ and In₂O₃ by 0.42 eV on average (at worst 1.15 too low); and 10 loosely measured ones, most in nitrides, by 0.43 eV on average (at worst 1.15 too low). HSE06 did about as well. None was of a halogen or in HfO₂, ZrO₂ or Al₂O₃, and a measured barrier can include trapping or be along a harder direction. The search can miss a lower form or path. A second one, with other random starts and twice the effort, moved 3 of 97 barriers by over 0.1 eV. VASP, on the same structures, came within 0.02 eV of 18 r²SCAN barriers of closed-shell defects in hosts with a gap, on average, and 0.11 at worst.", "migration_barrier_eV": {"r2SCAN": 0.9, "HSE06": 0.96}, "r2SCAN_barrier_is_for_travel": "in all three dimensions", "directions": {"about": "These are r²SCAN's as relaxed, and those by extent count from form A. Directions and planes are in the conventional cell, and stand for their equivalents, which together may span more dimensions than one path does. All but the lowest had a lighter search, and so are upper bounds.", "r2SCAN_barriers_by_extent_of_travel_eV": {"in all three dimensions": 0.9}, "if_it_never_rests_on_a_host_site": {"r2SCAN_barrier_eV": 0.6, "from_a_form_whose_r2SCAN_energy_is_eV": 0.47, "which_is": "Ge between the sites. Nearest to the guest are 1 Ga at 2.27 Å and 2 P at 2.35 to 2.36 Å."}}, "path": {"about": "Structures and energies here are r²SCAN's as relaxed, before the final single points, and energies count from form A. A letter stands for all of a form's copies by symmetry, and a hop may be taken either way. Up to five of the lowest forms are listed, with those on the path. Other atoms than those named may lie well off their sites.", "forms": {"A": {"r2SCAN_energy_eV": 0.0, "is": "Ge on a site of P, with a displaced P atom 2.4 Å from it. Nearest to the guest are 1 P at 2.35 Å and 3 Ga at 2.37 to 2.46 Å."}, "B": {"r2SCAN_energy_eV": 0.38, "is": "Ge on a site of P, with a displaced P atom 2.3 Å from it. Nearest to the guest are 1 P at 2.28 Å, 2 Ga at 2.38 to 2.41 Å and 2 Ga at 2.67 Å."}, "C": {"r2SCAN_energy_eV": 0.47, "is": "Ge between the sites. Nearest to the guest are 1 Ga at 2.27 Å and 2 P at 2.35 to 2.36 Å."}, "D": {"r2SCAN_energy_eV": 0.47, "is": "Ge on a site of P, with a displaced P atom 2.5 Å from it. Nearest to the guest are 4 Ga at 2.41 to 2.59 Å and 1 P at 2.48 Å."}, "E": {"r2SCAN_energy_eV": 0.55, "is": "Ge on a site of P, with a displaced P atom 3.2 Å from it. Nearest to the guest are 4 Ga at 2.37 to 2.39 Å."}, "F": {"r2SCAN_energy_eV": 0.61, "is": "Ge 0.5 Å from a site of P, with a displaced P atom 3.2 Å from it. Nearest to the guest are 4 Ga at 2.33 to 2.40 Å."}}, "hops": [{"hop": 1, "between": ["A", "F"], "largest_moves": "Ga by 1.3 Å and Ge by 0.5 Å", "r2SCAN_energies_along_it_eV": [0.0, 0.3, 0.9, 0.71, 0.61], "is_the_highest": true}, {"hop": 2, "between": ["C", "A"], "largest_moves": "P by 2.2 Å and Ge by 2.2 Å", "r2SCAN_energies_along_it_eV": [0.48, 0.66, 0.68, 0.49, 0.41, 0.39, 0.19, 0.04]}, {"hop": 3, "between": ["A", "A"], "largest_moves": "P by 2.8 Å", "r2SCAN_energies_along_it_eV": [0.0, 0.4, 0.46, 0.78, 0.8, 0.44, 0.34, 0.0]}], "a_sequence_of_hops_that_repeats": [1, 1, 2, 2, 3], "at_the_highest_saddle": "Nearest to the guest are 4 Ga at 2.36 to 2.42 Å and 1 P at 2.94 Å."}, "r2SCAN_as_relaxed_by_sites_in_the_supercell_eV": {"64": 0.86, "216": 0.9, "64, for the larger cell's form and saddle": 0.89}, "structures": {"about": "The cells are the host's r²SCAN ones. The atoms are those within 4.5 Å of the guest, in Å from it, as r²SCAN relaxed them. The saddle needn't lie beside the lowest form.", "space_group": "F-43m (216)", "conventional_cell_ang": [[5.451, 0.0, 0.0], [0.0, 5.451, 0.0], [0.0, 0.0, 5.451]], "supercell_ang": [[0.0, -16.353, 0.0], [-16.353, 0.0, 0.0], [0.0, 0.0, -16.353]], "lowest_form": ["Ge 0.00 0.00 0.00", "P 0.93 -0.35 -2.13", "Ga 1.43 1.26 1.41", "Ga -1.48 1.30 -1.38", "Ga -1.32 -1.65 1.26", "Ga 1.19 -2.36 -1.30", "P -0.01 2.58 2.73", "P -2.69 -0.22 2.64", "P 2.74 2.63 0.01", "P -0.05 2.62 -2.78", "P -2.82 2.63 0.00", "P 2.73 -0.16 2.75", "P -2.75 -0.16 -2.73", "P -0.01 -2.95 2.73", "P 2.89 0.17 -2.86", "P -2.78 -2.97 -0.03", "P 2.78 -3.09 0.11", "P -0.25 -3.28 -2.80", "Ga -1.39 3.92 1.35", "Ga 1.33 3.93 -1.39", "Ga -1.37 1.17 4.04", "Ga -4.10 1.18 1.34"], "highest_saddle": ["Ge 0.00 0.00 0.00", "Ga -1.31 -1.47 1.30", "Ga 1.62 1.31 1.17", "Ga -1.14 1.32 -1.65", "Ga 1.31 -1.88 -0.79", "P 1.28 -0.60 -2.58", "P -2.51 2.68 -0.25", "P 0.22 2.68 2.52", "P -2.61 -0.04 2.60", "P -2.56 -2.79 -0.19", "P 0.19 -2.81 2.55", "P 2.96 -0.05 2.54", "P -2.54 -0.04 -2.98", "P 2.94 2.68 -0.23", "P 0.22 2.71 -3.01", "P 0.18 -2.79 -3.00", "Ga -3.87 1.32 1.13", "Ga -1.16 1.32 3.87", "P 3.10 -2.99 -0.02", "Ga -1.15 4.02 1.13", "Ga 1.57 -1.42 3.87", "Ga -3.87 -1.41 -1.59"]}, "warnings_in_any_run_including_those_set_aside": {"cutoff_below_recommended": "The cutoff of 420 eV is below the recommended 500 eV.", "neb_end_point": "The first end point is at least 0.130 eV higher than another geometry on the same side of the energy maximum, so the barrier from this end point is underestimated.", "barrier_in_doubt": "The path is highest at an end point, so it has no barrier, to the accuracy of force_tolerance.", "lost_moment": "An atom or the cell lost its initial magnetic moment."}, "run_times": ["a first look at one charge, with several r²SCAN relaxations side by side, in our DFT code (65 atoms): 576 s on 16 vCPUs (AMD EPYC).", "a stretch of the search, which is many r²SCAN relaxations and elastic bands, in our DFT code, 11 runs (65 to 217 atoms): 3,889 to 7,780 s each on 16 vCPUs (AMD EPYC).", "r²SCAN single point, in our DFT code, 2 runs (65 atoms): 36 to 46 s each on 16 vCPUs (AMD EPYC).", "r²SCAN single point, at the higher cutoff and on the finer mesh, in our DFT code, 5 runs (217 atoms): 284 to 330 s each on 16 vCPUs (AMD EPYC).", "relaxations in r²SCAN and then in HSE06, in our DFT code (65 atoms): 213 s on 16 vCPUs (AMD EPYC).", "elastic bands in r²SCAN and then in HSE06, with their ends' relaxations, in our DFT code, 4 runs (65 atoms): 765 to 1,701 s each on 16 vCPUs (AMD EPYC).", "HSE06 single point, in our DFT code (65 atoms): 128 s on 16 vCPUs (AMD EPYC).", "r²SCAN single points that test a closed shell against spin-polarised states, in our DFT code (217 atoms): 883 s on 16 vCPUs (AMD EPYC).", "r²SCAN and HSE06 single points that test a closed shell against spin-polarised states, in our DFT code, 2 runs (65 atoms): 885 to 1,015 s each on 16 vCPUs (AMD EPYC)."]}